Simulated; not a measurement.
{"formula": "MoP", "space_group": "P-6m2", "property": "shifts of the vibrations at Γ with pressure", "method": {"name": "harmonic modes at Γ, from force constants by perturbation theory in r²SCAN, in cells with 2% less and more volume, with the shape and atoms relaxed", "program": "The DFT code, with our own scripts for the modes and their slopes", "known_error": "In our only test on a metal, Sb, the slope was nearly twice the measured one, while in 14 insulators without moments, half of 62 measured slopes, all under 10 cm⁻¹ per GPa, were met within 0.4."}, "notes": ["A Grüneisen parameter is −d ln ν/d ln V, and a slope is that times the frequency over the bulk modulus, both at zero pressure and 0 K.", "In our tests, two codes' Grüneisen parameters differed by up to 0.15 for lines above 170 cm⁻¹, and mostly by up to 0.4 for those from 90 to 150, and none under 90 was compared.", "The k-points can move a metal's low modes far: in our tests a denser mesh raised one by half in one metal, and made a large imaginary one real in another."], "caution": "Some of these results are doubtful; see the notes after them.", "structure": {"cell": {"a": 3.235, "c": 3.182}, "sites": [["Mo", "1a", 0, 0, 0], ["P", "1d", "1/3", "2/3", 0.5]], "relaxed_in": "r²SCAN", "starting_structure": "a measured one from the Crystallography Open Database"}, "values": {"highest_mode_slope_cm-1_per_GPa": 2.5, "highest_mode_gruneisen_parameter": 1.36, "least_gruneisen_parameter_of_modes_from_50_cm-1": 1.36, "modes": [{"frequency_cm-1": 397, "symmetry": "A2″", "allowed_in": "infrared", "gruneisen_parameter": 2.04, "slope_cm-1_per_GPa": 3.6, "kinetic_energy_and_motion": "P 76%, Mo 24%"}, {"frequency_cm-1": 410, "symmetry": "E′", "allowed_in": "Raman and infrared", "gruneisen_parameter": 1.36, "slope_cm-1_per_GPa": 2.5, "kinetic_energy_and_motion": "P 76%, Mo 24%"}], "bulk_modulus_GPa": 226, "percent_change_of_axes_for_1_percent_of_volume": {"a": 0.4, "c": 0.2}}, "measured": ["Measured: bulk modulus 213 GPa (WC-type hexagonal, powder, 300 K, high-pressure synchrotron XRD)."], "ground_state": {"method": "r²SCAN", "program": "dft", "energy_above_hull_meV_per_atom": 0, "magnetic_order": "none"}, "notes_on_the_results": {"notes": ["If it's really a metal, free electrons largely hide the infrared lines.", "A separate calculation of its harmonic spectrum, by frozen waves, found no imaginary mode at its own wavevectors."]}, "run_times": {"this_property": ["r²SCAN relaxation in a fixed cell, 5 runs (2 atoms, 21×21×21 k-mesh, 1 step): 8 to 18 s each on 4 vCPUs (AMD EPYC), summing to 69 s.", "r²SCAN DFPT Γ-point phonons with their ground state, 3 runs (2 atoms, 8,400 k-points): 47 to 53 s each on 16 vCPUs (AMD EPYC), summing to 2.5 min.", "Together these used 44 vCPU-minutes."]}}